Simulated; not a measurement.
{"material": "amorphous SiO₂/largely crystalline HfO₂ with an oxide layer of 75% Ba and 25% Ti", "family": "dipole layers between amorphous silica and largely crystalline hafnia", "design": {"dopant": "Ba", "codopant": "Ti", "share": 25}, "added_cations_1e14_per_cm2": {"Ba": 5.44, "Ti": 1.81}, "method": "Learned potentials made this structure. NEP89 quenched the two films, and PET-MAD relaxed them, and then, with every mass set to 25 u, melted the middle of the stack at 5000 K, held it at 3200 K for 4.5 ps, cooled it to 1400 K in 9 ps and then to 100 K, and relaxed it. r²SCAN at 500 eV (PAW, Γ point, dipole correction) then relaxed it for up to 12 steps, towards 0.12 eV/Å. Atoms tagged 0 stayed where the potentials put them, and those tagged 2 moved as one body. The undoped stacks' and crystalline oxides' values were calculated beforehand in the DFT code, with the same PAW files. A threshold shift is the vacuum step of a blank, which is the same stack with a layer of HfO₂, less this stack's.", "check_against_measurements": "This method missed its check: for six elements, differences between mean shifts were 0.32 V off, where 0.25 was allowed and predicting no change gives 0.44. That supports a large change's direction, and not its size. The other quantities are unchecked. No measured shift was compared for Ba. Measured with Ti alone, in other stacks: about +0.25 V for 1 nm of its oxide (Maeng et al., Applied Physics Letters 96, 082905, 2010).", "limits": "There is no silicon channel, gate metal or fixed charge, and the layer was put at the interface by hand. The potentials have no explicit long-range electrostatics. PET-MAD's energies favour large dipoles more than r²SCAN's do, so it probably exaggerates differences between layers. The slab's free faces can set its gap. The melt's height is fixed by an assumed volume for each oxide, which the added thickness mostly repeats.", "note": "This is one small glass. Its step scatters from glass to glass by 0.6 to 1.2 V, depending on the layer, so only the mean of many is a prediction. A state's shares are as the DFT code divides it among the atoms, and another division would give other shares.", "zero_of_the_shifts": "The blank only adds HfO₂ to HfO₂, which should shift nothing, yet its vacuum step lies 0.26 ± 0.05 V from that of the stack with no layer, for an unknown cause. So the zero of these shifts is unsure by about that much, and those from the blank were mostly more negative than the measured ones.", "threshold_shift_of_all_cells_V": {"mean": -1.033, "standard_error": 0.081, "cells": 127, "mean_from_the_stack_with_no_layer": -0.768}, "r2SCAN": {"vacuum_step_hafnia_less_silica_eV": -0.737, "slab_gap_eV": 3.874, "highest_filled_state_shares": {"O": 0.95, "Si": 0.0, "Hf": 0.04, "Ti": 0.0, "Ba": 0.0}, "lowest_empty_state_shares": {"O": 0.23, "Si": 0.01, "Hf": 0.04, "Ti": 0.7, "Ba": 0.02}, "threshold_shift_V": -1.088, "largest_force_left_eV_per_angstrom": 0.44, "dopants": {"Ba": {"effective_coordination_number": 5.48, "oxygen_bond_angstrom": 2.695, "share_of_its_oxygens_on_Si": 0.4, "share_of_its_oxygens_on_Hf": 0.56}, "Ti": {"effective_coordination_number": 4.31, "oxygen_bond_angstrom": 1.852, "share_of_its_oxygens_on_Si": 0.11, "share_of_its_oxygens_on_Hf": 0.78}}, "Si_O_Si_bridges": 45, "oxygens_on_one_Si": 6, "O_O_bonds": 0}, "structure_from_the_learned_potentials": {"cell_angstrom": [10.5, 10.5, 29.0], "elements": "O Si O O O O O O Si Si O O O Si O O O Si O O Si O O O Si Si O Si Si Si Si O O O O O O Si Si O Si O Si O O O O O Si Si O O O Si O O O Si O O Si O Si O O Si Si O O O O O Hf O O O Hf O O O O O O O O O Hf O Hf O O O O O O O Hf O O O O O Hf O Hf O O O Hf O Hf Hf Hf O O O Hf O Hf Hf O O O Hf Hf O Hf O Hf O O Hf O O O Hf O Hf Hf Hf O Hf O O O O Ti Ba O O Ba O Ba O O O O O Ba Ti Ba Ba", "tags": "110000110001111101010001101100011000100010010101110001001001010101101000212111222211222212122122111221111212222212121111211221222122111112122111111111111111111111", "positions_angstrom": [[1.39, 1.463, 12.409], [0.758, 1.148, 9.22], [7.84, 9.416, 5.644], [8.157, 5.403, 7.434], [1.144, 0.239, 5.891], [3.814, 4.537, 5.632], [7.46, 9.249, 10.096], [6.511, 1.008, 9.793], [5.002, 1.686, 6.167], [2.759, 5.348, 6.594], [5.724, 2.92, 5.421], [3.463, 0.055, 12.151], [4.858, 9.442, 10.224], [4.697, 9.432, 11.886], [1.306, 8.843, 16.704], [7.567, 6.93, 11.267], [7.448, 3.324, 8.942], [9.961, 5.224, 11.448], [1.737, 1.59, 8.013], [4.254, 8.072, 12.59], [8.158, 5.497, 5.806], [0.932, 2.723, 5.693], [3.029, 6.828, 6.013], [9.378, 4.957, 9.893], [0.002, 8.138, 12.682], [9.995, 9.21, 8.697], [9.768, 8.381, 10.07], [0.165, 2.463, 11.827], [6.322, 9.556, 6.21], [4.019, 7.942, 6.628], [8.679, 4.283, 8.484], [8.792, 5.098, 12.559], [0.217, 6.678, 11.858], [1.177, 5.092, 6.493], [6.14, 9.698, 7.828], [0.122, 8.522, 5.648], [9.379, 1.99, 12.59], [4.744, 5.787, 8.49], [5.435, 4.437, 5.875], [9.903, 0.354, 8.746], [7.347, 5.861, 12.535], [5.652, 0.36, 5.55], [0.051, 3.935, 6.271], [3.818, 4.42, 12.177], [9.838, 3.474, 7.666], [5.155, 3.115, 10.203], [8.956, 8.503, 7.684], [1.674, 0.161, 10.137], [1.913, 0.049, 11.718], [6.111, 2.406, 9.082], [4.578, 7.365, 8.065], [5.369, 8.294, 5.797], [9.338, 4.465, 5.317], [8.377, 8.292, 10.958], [8.583, 6.984, 5.406], [2.973, 9.179, 6.538], [0.217, 2.296, 10.197], [1.333, 9.26, 6.495], [5.412, 1.902, 7.712], [6.399, 4.62, 11.982], [9.041, 8.372, 6.062], [6.031, 10.027, 12.535], [1.845, 1.586, 6.393], [8.998, 8.731, 12.42], [5.596, 4.886, 7.437], [5.008, 4.482, 11.133], [6.175, 9.939, 9.433], [3.397, 1.702, 5.984], [1.153, 9.211, 12.227], [3.217, 5.222, 8.177], [0.969, 8.95, 8.052], [6.674, 5.241, 5.177], [6.541, 7.681, 23.397], [1.379, 9.271, 19.485], [10.497, 5.942, 23.77], [4.156, 2.443, 20.17], [8.082, 9.428, 18.288], [9.357, 2.517, 20.134], [2.439, 9.438, 23.818], [5.244, 9.43, 23.767], [2.758, 4.183, 21.994], [0.038, 4.194, 21.807], [6.744, 0.753, 17.846], [6.712, 2.336, 20.043], [2.44, 5.933, 23.812], [8.014, 0.684, 22.006], [6.54, 0.681, 23.394], [7.686, 9.435, 23.823], [0.686, 4.597, 16.414], [0.044, 0.685, 21.81], [9.373, 0.712, 18.136], [10.49, 2.446, 23.761], [2.763, 0.683, 22.002], [6.596, 8.172, 17.749], [5.294, 7.675, 21.809], [8.016, 7.688, 22.013], [3.015, 5.822, 18.26], [4.184, 4.19, 18.254], [1.642, 0.822, 17.954], [5.287, 4.18, 21.801], [2.434, 2.437, 23.812], [0.3, 7.939, 14.235], [5.564, 0.605, 19.794], [6.747, 9.451, 19.885], [2.945, 2.425, 18.518], [0.046, 7.699, 21.818], [6.793, 3.761, 17.964], [8.01, 4.189, 22.001], [3.878, 5.932, 22.284], [7.681, 2.435, 23.812], [9.128, 5.938, 22.297], [1.29, 4.187, 23.39], [5.622, 4.225, 19.671], [5.293, 0.677, 21.806], [4.16, 9.407, 20.122], [5.243, 5.926, 23.762], [5.457, 7.736, 19.564], [9.999, 6.158, 16.028], [0.044, 7.648, 19.741], [0.164, 4.147, 19.659], [5.239, 2.433, 23.759], [9.368, 9.465, 20.116], [4.116, 9.895, 16.237], [1.296, 7.688, 23.4], [1.29, 0.687, 23.395], [6.535, 6.008, 19.504], [3.879, 9.434, 22.289], [7.686, 5.931, 23.822], [9.123, 2.438, 22.287], [9.491, 5.864, 20.19], [10.496, 9.446, 23.781], [3.874, 2.434, 22.283], [4.146, 0.672, 18.383], [1.654, 4.034, 18.129], [5.765, 1.334, 14.94], [0.335, 0.605, 19.618], [4.086, 5.96, 20.136], [6.536, 4.182, 23.389], [2.874, 9.513, 17.981], [9.132, 9.438, 22.301], [2.764, 7.686, 22.005], [8.046, 2.37, 18.537], [1.373, 2.38, 19.94], [8.886, 9.215, 16.032], [6.89, 6.454, 13.923], [2.355, 5.734, 16.282], [4.998, 0.98, 16.512], [3.317, 2.541, 13.994], [3.654, 2.231, 16.488], [1.336, 6.17, 19.284], [6.326, 8.813, 14.763], [0.535, 4.074, 11.904], [2.73, 6.463, 13.529], [5.078, 5.694, 10.039], [9.467, 7.856, 18.058], [3.856, 7.673, 18.118], [0.959, 3.214, 15.126], [9.619, 3.827, 17.856], [6.982, 1.842, 12.586], [10.281, 8.012, 16.139], [7.642, 5.895, 17.073], [0.157, 0.834, 15.763]]}, "structure_after_r2SCAN": {"cell_angstrom": [10.5, 10.5, 29.0], "elements": "O Si O O O O O O Si Si O O O Si O O O Si O O Si O O O Si Si O Si Si Si Si O O O O O O Si Si O Si O Si O O O O O Si Si O O O Si O O O Si O O Si O Si O O Si Si O O O O O Hf O O O Hf O O O O O O O O O Hf O Hf O O O O O O O Hf O O O O O Hf O Hf O O O Hf O Hf Hf Hf O O O Hf O Hf Hf O O O Hf Hf O Hf O Hf O O Hf O O O Hf O Hf Hf Hf O Hf O O O O Ti Ba O O Ba O Ba O O O O O Ba Ti Ba Ba", "tags": "110000110001111101010001101100011000100010010101110001001001010101101000212111222211222212122122111221111212222212121111211221222122111112122111111111111111111111", "positions_angstrom": [[1.486, 1.348, 12.322], [0.786, 1.11, 9.211], [7.84, 9.416, 5.644], [8.157, 5.403, 7.434], [1.144, 0.239, 5.891], [3.814, 4.537, 5.632], [7.535, 9.212, 10.028], [6.52, 1.001, 9.784], [5.002, 1.686, 6.167], [2.759, 5.348, 6.594], [5.724, 2.92, 5.421], [3.569, -0.077, 12.103], [4.91, 9.374, 10.161], [4.841, 9.349, 11.822], [1.512, 7.788, 16.508], [7.598, 6.903, 11.286], [7.448, 3.324, 8.942], [10.058, 5.108, 11.393], [1.737, 1.59, 8.013], [4.543, 7.97, 12.544], [8.158, 5.497, 5.806], [0.932, 2.723, 5.693], [3.029, 6.828, 6.013], [9.42, 4.914, 9.857], [0.127, 8.006, 12.516], [9.995, 9.21, 8.697], [9.813, 8.357, 10.06], [0.221, 2.34, 11.818], [6.322, 9.556, 6.21], [4.019, 7.942, 6.628], [8.679, 4.283, 8.484], [8.858, 4.977, 12.469], [0.277, 6.57, 11.712], [1.177, 5.092, 6.493], [6.14, 9.698, 7.828], [0.122, 8.522, 5.648], [9.407, 1.804, 12.482], [4.744, 5.787, 8.49], [5.435, 4.437, 5.875], [9.903, 0.354, 8.746], [7.417, 5.715, 12.445], [5.652, 0.36, 5.55], [0.051, 3.935, 6.271], [3.854, 4.575, 12.155], [9.838, 3.474, 7.666], [5.107, 3.122, 10.16], [8.956, 8.503, 7.684], [1.753, 0.101, 10.051], [2.036, -0.037, 11.621], [6.106, 2.406, 9.081], [4.578, 7.365, 8.065], [5.369, 8.294, 5.797], [9.338, 4.465, 5.317], [8.414, 8.26, 10.946], [8.583, 6.984, 5.406], [2.973, 9.179, 6.538], [0.277, 2.261, 10.179], [1.333, 9.26, 6.495], [5.412, 1.902, 7.712], [6.461, 4.523, 11.856], [9.041, 8.372, 6.062], [6.228, 9.96, 12.338], [1.845, 1.586, 6.393], [9.1, 8.63, 12.404], [5.596, 4.886, 7.437], [5.014, 4.506, 11.093], [6.226, 9.922, 9.424], [3.397, 1.702, 5.984], [1.249, 9.13, 12.118], [3.217, 5.222, 8.177], [0.969, 8.95, 8.052], [6.674, 5.241, 5.177], [6.641, 6.866, 22.911], [1.494, 8.427, 19.164], [10.598, 5.128, 23.284], [4.268, 1.631, 19.705], [8.204, 8.706, 17.85], [9.446, 1.745, 19.648], [2.54, 8.624, 23.332], [5.344, 8.615, 23.281], [2.858, 3.368, 21.508], [0.139, 3.379, 21.321], [6.964, -0.066, 17.449], [6.835, 1.57, 19.556], [2.54, 5.118, 23.326], [8.114, -0.131, 21.52], [6.64, -0.133, 22.908], [7.786, 8.62, 23.338], [0.692, 3.903, 16.03], [0.145, -0.13, 21.324], [9.574, -0.017, 17.682], [10.59, 1.631, 23.275], [2.864, -0.131, 21.516], [6.712, 7.435, 17.289], [5.395, 6.86, 21.323], [8.117, 6.873, 21.527], [3.147, 4.976, 17.801], [4.284, 3.296, 17.711], [1.801, -0.105, 17.664], [5.387, 3.365, 21.315], [2.534, 1.623, 23.326], [0.492, 7.798, 14.062], [5.737, -0.151, 19.298], [6.825, 8.646, 19.468], [2.954, 1.615, 18.139], [0.147, 6.885, 21.332], [6.9, 2.982, 17.462], [8.111, 3.375, 21.515], [3.978, 5.118, 21.798], [7.781, 1.62, 23.326], [9.229, 5.123, 21.811], [1.39, 3.372, 22.904], [5.713, 3.4, 19.16], [5.393, -0.138, 21.32], [4.22, 8.606, 19.554], [5.343, 5.111, 23.276], [5.623, 6.937, 19.053], [10.171, 5.535, 15.457], [0.15, 6.838, 19.268], [0.229, 3.37, 19.204], [5.339, 1.618, 23.274], [9.464, 8.674, 19.63], [4.027, 9.09, 15.704], [1.396, 6.873, 22.914], [1.391, -0.128, 22.909], [6.622, 5.2, 18.989], [3.98, 8.619, 21.803], [7.786, 5.116, 23.336], [9.224, 1.624, 21.801], [9.602, 5.063, 19.723], [10.596, 8.631, 23.295], [3.974, 1.619, 21.797], [4.325, -0.053, 17.867], [1.733, 3.237, 17.712], [5.63, 1.01, 14.669], [0.419, -0.211, 19.199], [4.174, 5.07, 19.632], [6.636, 3.368, 22.903], [3.036, 8.664, 17.762], [9.233, 8.624, 21.815], [2.865, 6.871, 21.52], [8.165, 1.597, 18.026], [1.453, 1.585, 19.525], [9.024, 8.611, 15.761], [6.962, 6.154, 13.891], [2.556, 4.761, 15.781], [4.676, 0.267, 15.97], [3.306, 2.703, 13.868], [3.202, 1.308, 15.997], [1.426, 5.401, 18.727], [6.67, 8.58, 14.478], [0.592, 3.953, 11.914], [2.994, 6.709, 13.939], [5.14, 5.715, 10.012], [9.508, 7.017, 17.619], [4.028, 6.805, 17.611], [0.818, 2.548, 14.758], [9.688, 3.146, 17.391], [7.008, 1.801, 12.531], [10.383, 7.314, 15.868], [7.684, 5.163, 16.515], [0.612, 0.056, 15.326]]}, "run_times": ["melt and quench of 2 cells with the learned potential PET-MAD, 64 runs (162 atoms): 2,388 to 5,431 s each on 4 vCPUs (AMD EPYC, Intel Xeon).", "r²SCAN relaxation, 127 runs (162 atoms): 102 to 823 s each on 16 vCPUs (AMD EPYC, Intel Xeon).", "HSE06 single point, 4 runs (162 atoms): 502 to 1,070 s each on 16 vCPUs (AMD EPYC, Intel Xeon)."]}